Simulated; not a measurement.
{"formula": "TaNbGaB", "space_group": "P-3m1", "property": "plasma frequency and Fermi velocity", "method": {"name": "r²SCAN", "program": "The DFT code and BoltzTraP2 26.3.1", "known_error": "In our tests on 28 metals, its plasma frequencies missed the measured ones by 13% in the median and were mostly too high, most of all in the magnets Fe and FeSn, at 1.7 and 2.6 times the measured."}, "notes": ["BoltzTraP2 interpolated the bands from 4197 irreducible k-points. The sums over the Fermi surface are at 300 K, without spin–orbit coupling. The plasma frequency is Drude's, unscreened. All electrons are taken to have one mean free path λ, which isn't calculated. Correlations that make electrons heavier are left out."], "values": {"plasma_frequency_eV": 3.52, "rms_fermi_velocity_1e5_m_per_s": 5.63, "resistivity_times_mean_free_path_1e-16_ohm_m2": 23.9, "lowest_plasma_frequency_eV": 3.49, "highest_plasma_frequency_eV": 3.53, "resistivity_times_mean_free_path_along_best_axis_1e-16_ohm_m2": 21.9, "resistivity_times_mean_free_path_along_worst_axis_1e-16_ohm_m2": 25.1}, "structure": {"cell": {"a": 3.195, "c": 13.562}, "sites": [["Ta", "2d", "1/3", "2/3", 0.0918], ["Nb", "2d", "1/3", "2/3", 0.4068], ["Ga", "2d", "1/3", "2/3", 0.7507], ["B", "1a", 0, 0, 0], ["B", "1b", 0, 0, 0.5]], "relaxed_in": "r²SCAN", "starting_structure": "a calculated one from the Open Quantum Materials Database"}, "ground_state": {"method": "r²SCAN", "program": "dft", "energy_above_hull_meV_per_atom": 116, "magnetic_order": "none"}, "notes_on_the_results": {"notes": ["The plasma frequency is 3.53 eV in the ab plane and 3.49 along c, with a root mean square of 3.52. On their own k-mesh, these sums have 0.22 states per eV and atom at the Fermi level.", "The resistivity times λ is 25.1 × 10⁻¹⁶ Ω m² in the ab plane and 21.9 along c, with a harmonic mean of 23.9."]}, "run_times": {"this_property": ["r²SCAN single point with band energies, 2 runs (8 atoms, 432 k-points): 19 s (bands at 100 k-points) and 21 s (bands at 181 k-points) on 4 vCPUs (Intel Xeon).", "r²SCAN single point with band energies, 8 runs (8 atoms, 432 k-points): from 12 s (bands at 550 k-points) to 42 s (bands at 2,099 k-points) on 16 vCPUs (Intel Xeon), summing to 2.8 min.", "BoltzTraP2, band interpolation and Boltzmann transport, 4 runs (8 atoms, 6 bands): from 6 s (181 irreducible k-points) to 12 s (1,286 irreducible k-points) on 4 vCPUs (AMD EPYC), summing to 33 s.", "BoltzTraP2, band interpolation and Boltzmann transport (8 atoms, 6 bands, 4,197 irreducible k-points): 74 s on 32 vCPUs (AMD EPYC).", "Together these used 89 vCPU-minutes."]}}